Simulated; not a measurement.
{"formula": "AgTe", "space_group": "Pnma", "property": "relaxed structure and ground state", "method": {"name": "optB88-vdW", "program": "VASP 6.6.1", "in_general": "The crystal is relaxed with density functional theory in VASP, a plane-wave PAW code, using optB88-vdW, a nonlocal van der Waals functional, with spin. DFT starts from a learned potential's guess (PET-MAD or PET-OMat) where that lies near the starting structure, and from the starting structure too where the guess goes far. A few collinear magnetic orders are tried wherever a moment survives, and the relaxation keeps the starting symmetry unless such an order lowers it. All this is at 0 K, for perfectly ordered crystals, without zero-point energy, spin–orbit coupling or a Hubbard U. VASP gives the energies, forces and stresses, and our own optimiser moves the atoms and the cell, with the stress corrected for the finite cutoff.", "caveats": ["Spin–orbit coupling, which is left out, may narrow or close this gap. In our tests on 257 tellurides, pooled over methods from PBE and r²SCAN to hybrids and G₀W₀, it took 0.2 eV off the gap in the median, and up to 0.6."]}, "structure": {"cell": {"a": 20.128, "b": 8.999, "c": 4.757}, "sites": [["Ag", "4c", 0.0606, 0.25, 0.2432], ["Ag", "4c", 0.3395, 0.25, 0.2118], ["Ag", "8d", 0.0683, -0.0117, 0.6038], ["Te", "4c", 0.2399, 0.25, 0.7953], ["Te", "4c", 0.4793, 0.25, 0.7727], ["Te", "8d", 0.1572, 0.0223, 0.0567]], "relaxed_in": "optB88-vdW", "starting_structure": "a measured one from the Crystallography Open Database", "before_relaxation": {"space_group": "Pnma", "cell": {"a": 20.1, "b": 8.882, "c": 4.614}, "sites": [["Ag", "4c", 0.0513, 0.25, 0.1669], ["Ag", "4c", 0.3442, 0.25, 0.2433], ["Ag", "8d", 0.0656, 0.0201, 0.6499], ["Te", "4c", 0.2368, 0.25, 0.851], ["Te", "4c", 0.4664, 0.25, 0.8417], ["Te", "8d", 0.1578, 0.0228, 0.0999]]}}, "values": {"volume_Å3_per_atom": 26.93, "density_g_per_cm3": 7.26, "formation_energy_eV_per_atom": -0.015, "band_gap_eV": 0.4, "least_direct_gap_eV": 0.42, "magnetic_order": "none"}, "measured": ["Measured at an unlisted temperature: a = 20.100 Å, b = 8.882 Å and c = 4.614 Å (Bindi et al., American Mineralogist 89, 1043, 2004; COD 9003495). The relaxed volume is 4.6% larger. In the measured cell, the relaxed fractional coordinates put the farthest atom 0.41 Å from its measured place. One Ag atom's 6 nearest Ag in the measured crystal lie at a mean of 3.22 Å, and in the relaxed one the same atoms lie at a mean of 3.40 Å. Either the calculation or the measurement may be at fault, since published coordinates are often much less sure than the cell."], "notes_on_the_results": {"notes": ["Relaxed AgTe: space group Pnma, 32 atoms in the primitive cell, 26.93 Å³ per atom, 7.26 g/cm³", "Neighbours: Ag1 has 4 Te (1 at 2.83, 1 at 2.95 and 2 at 2.96 Å) and 4 Ag (2 at 2.92 and 2 at 3.44 Å). Ag2 has 5 Te (3 at 2.82 to 2.95 and 2 at 3.42 to 3.50 Å) and 2 Ag at 2.88 Å [3 more Te at 3.88 to 3.96 Å]. Ag3 has 4 Te at 2.82 to 3.17 Å and 4 Ag (3 at 2.88 to 2.93 and 1 at 3.44 Å). Te1 has 2 Ag at 2.82 and 3.42 Å and 2 Te at 2.92 Å. Te2 has 7 Ag (6 at 2.83 to 3.02 and 1 at 3.50 Å). Te3 has 4 Ag at 2.82 to 3.17 Å and 1 Te at 2.92 Å.", "DFT ends in this structure from a learned potential's guess, which lay near the starting structure.", "Formation energy: −0.015 eV per atom, from fcc Ag (space group Fm-3m) and trigonal Te (space group P3_121).", "Magnetism: no moments survive from a start with parallel spins.", "Band gap (optB88-vdW): 0.40 eV, indirect, from a point near k = (0, 0, 0.33) to Γ. The least direct gap is 0.42 eV, at Γ. Spin–orbit coupling, which is left out, may narrow or close this gap. In our tests on 257 tellurides, pooled over methods from PBE and r²SCAN to hybrids and G₀W₀, it took 0.2 eV off the gap in the median, and up to 0.6. Here k is in the reciprocal axes of the conventional cell."]}, "run_times": {"this_calculation": ["The learned potential PET-MAD, first guess at the structure, which DFT may not use (32 atoms): 17 s on 4 vCPUs (Intel Xeon).", "VASP, optB88-vdW single point, 3 runs (32 atoms): from 4.4 min (8 k-points, spin-polarised, light settings) to 16 min (48 k-points) on 32 vCPUs (AMD EPYC), summing to 34 min.", "The learned potential PET-OMat, finite-difference Hessian to precondition DFT's relaxation (32 atoms): 13 s on 4 vCPUs (Intel Xeon).", "VASP, optB88-vdW relaxation (32 atoms, 12 k-points, 8 steps): 27 min on 32 vCPUs (AMD EPYC).", "VASP, optB88-vdW single point with band energies (32 atoms, 30 k-points, bands at 84 k-points): 32 min on 32 vCPUs (AMD EPYC).", "Together these used 50 vCPU-hours."]}}